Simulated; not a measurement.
{"series": "dissociative adsorption, as the crystal changes (reaction: SiH₂Cl₂(g) → SiH₂Cl* + Cl*; face: (001)-2×1; cover of the other sites: H; site: the two atoms of one dimer)", "what_changes": "the crystal", "about": "These values are gathered from the members' own records, and the series may have further members that aren't given here. A pair of members is compared in the methods that have both. The methods disagree on it if two put it in opposite orders, each by more than any stated margin, and it's otherwise too close to tell if one is within that margin. Signs are counted likewise. A percentage is null where the mean size is within the margin. Agreement between methods doesn't show that they're right.", "quantities": [{"quantity": "the barrier from the lowest earlier minimum on the surface to the saddle, in eV", "methods_and_checks": [{"for": ["3C-SiC, at the two atoms of one dimer (bare Si and bare Si)", "Si₀.₅Ge₀.₅, at the two atoms of one dimer (bare Si and bare Si)"], "about": "Plane-wave PAW DFT on slabs in the DFT code, with no zero-point terms. A learned potential proposed the structures, r²SCAN+rVV10 converged them, and any other method is a single point on those. This sort of step missed our check against measurements. Against 3 measured activation energies of hydrides' and HCl's sticking on Si(001) and Ge(001), with zero-point terms added and the lowest of our mechanisms for each, r²SCAN+rVV10 was off by 0.33 eV on average (98% of their mean size), and too low in each. On the same structures the error was 0.26 eV (77%) in HSE06-D3(BJ), 0.21 eV (62%) in rev-vdW-DF2, 0.19 eV (57%) in RPBE. An apparent activation energy of sticking is only a rough measure of the saddle's energy from the gas. RPBE has no dispersion term, so can put a state that dispersion binds, as it does a large adsorbed molecule, far too high. The methods' agreement is therefore also counted without it."}, {"for": ["Ge, at the two atoms of one dimer (bare Ge and bare Ge)", "Si, at the two atoms of one dimer (bare Si and bare Si)", "Si₀.₂₅Ge₀.₇₅, at the two atoms of one dimer (bare Si and bare Si)", "Si₀.₇₅Ge₀.₂₅, at the two atoms of one dimer (bare Si and bare Si)"], "about": "Plane-wave PAW DFT on slabs in the DFT code, with no zero-point terms. A learned potential proposed the structures, r²SCAN+rVV10 converged them, and any other method is a single point on those. This sort of step missed our check against measurements. Against 3 measured activation energies of hydrides' and HCl's sticking on Si(001) and Ge(001), with zero-point terms added and the lowest of our mechanisms for each, r²SCAN+rVV10 was off by 0.33 eV on average (98% of their mean size), and too low in each. On the same structures the error was 0.26 eV (77%) in HSE06-D3(BJ), 0.21 eV (62%) in rev-vdW-DF2, 0.19 eV (57%) in RPBE. An apparent activation energy of sticking is only a rough measure of the saddle's energy from the gas. RPBE has no dispersion term, so can put a state that dispersion binds, as it does a large adsorbed molecule, far too high. The methods' agreement is therefore also counted without it. A value “on a cluster” is a hybrid's on the slab, corrected to the named method on a cluster that is cut from it, and so isn't independent of that hybrid's."}], "members": [{"member": "3C-SiC, at the two atoms of one dimer (bare Si and bare Si)", "note": "A path with no barrier was found."}, {"member": "Ge, at the two atoms of one dimer (bare Ge and bare Ge)", "r²SCAN+rVV10": 0.31, "HSE06-D3(BJ)": 0.38, "rev-vdW-DF2": 0.46, "RPBE": 0.34, "ωB97M-V on a cluster": 0.5}, {"member": "Si, at the two atoms of one dimer (bare Si and bare Si)", "r²SCAN+rVV10": 0.05, "CCSD(T) on a cluster": 0.12, "HSE06-D3(BJ)": 0.01, "rev-vdW-DF2": 0.08, "RPBE": 0.07, "ωB97M-V on a cluster": 0.1}, {"member": "Si₀.₂₅Ge₀.₇₅, at the two atoms of one dimer (bare Si and bare Si)", "r²SCAN+rVV10": 0.11, "HSE06-D3(BJ)": 0.13, "rev-vdW-DF2": 0.15, "RPBE": 0.09, "ωB97M-V on a cluster": 0.17}, {"member": "Si₀.₅Ge₀.₅, at the two atoms of one dimer (bare Si and bare Si)", "r²SCAN+rVV10": 0.11, "HSE06-D3(BJ)": 0.1, "rev-vdW-DF2": 0.14, "RPBE": 0.0, "ωB97M-V": 0.12}, {"member": "Si₀.₇₅Ge₀.₂₅, at the two atoms of one dimer (bare Si and bare Si)", "r²SCAN+rVV10": 0.05, "HSE06-D3(BJ)": 0.02, "rev-vdW-DF2": 0.09, "RPBE": 0.08, "ωB97M-V on a cluster": 0.1}], "agreement": {"margin": 0.03, "all methods but RPBE and ωB97M-V on a cluster and CCSD(T) on a cluster": {"on_each_member's_sign": {"agree": 3, "disagree": 0, "too_close_to_tell": 2}, "on_each_pair's_order": {"agree": 8, "disagree": 0, "too_close_to_tell": 2}}, "all methods": {"on_each_member's_sign": {"agree": 2, "disagree": 0, "too_close_to_tell": 3}, "on_each_pair's_order": {"agree": 4, "disagree": 2, "too_close_to_tell": 4}}, "HSE06-D3(BJ) against r²SCAN+rVV10": {"on_each_member's_sign": {"agree": 3, "disagree": 0, "too_close_to_tell": 2}, "on_each_pair's_order": {"agree": 8, "disagree": 0, "too_close_to_tell": 2}, "mean_difference": 0.002, "mean_absolute_difference_as_percent_of_the_mean_size": 27.0, "mean_absolute_difference_in_changes_between_members_as_percent_of_their_mean_size": 46.6}, "rev-vdW-DF2 against r²SCAN+rVV10": {"on_each_member's_sign": {"agree": 5, "disagree": 0}, "on_each_pair's_order": {"agree": 8, "disagree": 0, "too_close_to_tell": 2}, "mean_difference": 0.058, "mean_absolute_difference_as_percent_of_the_mean_size": 46.0, "mean_absolute_difference_in_changes_between_members_as_percent_of_their_mean_size": 43.1}, "RPBE against r²SCAN+rVV10": {"on_each_member's_sign": {"agree": 4, "disagree": 0, "too_close_to_tell": 1}, "on_each_pair's_order": {"agree": 4, "disagree": 2, "too_close_to_tell": 4}, "mean_difference": -0.01, "mean_absolute_difference_as_percent_of_the_mean_size": 33.3, "mean_absolute_difference_in_changes_between_members_as_percent_of_their_mean_size": 56.9}, "ωB97M-V on a cluster against r²SCAN+rVV10": {"on_each_member's_sign": {"agree": 4, "disagree": 0}, "on_each_pair's_order": {"agree": 5, "disagree": 0, "too_close_to_tell": 1}, "mean_difference": 0.0875, "mean_absolute_difference_as_percent_of_the_mean_size": 67.3, "mean_absolute_difference_in_changes_between_members_as_percent_of_their_mean_size": 51.2}}}, {"quantity": "the largest rise on the whole way from the reactants to the products, any desorption included, in eV", "methods_and_checks": [{"for": ["3C-SiC, at the two atoms of one dimer (bare Si and bare Si)", "Si₀.₅Ge₀.₅, at the two atoms of one dimer (bare Si and bare Si)"], "about": "Plane-wave PAW DFT on slabs in the DFT code, with no zero-point terms. A learned potential proposed the structures, r²SCAN+rVV10 converged them, and any other method is a single point on those. This sort of step missed our check against measurements. Against 3 measured activation energies of hydrides' and HCl's sticking on Si(001) and Ge(001), with zero-point terms added and the lowest of our mechanisms for each, r²SCAN+rVV10 was off by 0.33 eV on average (98% of their mean size), and too low in each. On the same structures the error was 0.26 eV (77%) in HSE06-D3(BJ), 0.21 eV (62%) in rev-vdW-DF2, 0.19 eV (57%) in RPBE. An apparent activation energy of sticking is only a rough measure of the saddle's energy from the gas. RPBE has no dispersion term, so can put a state that dispersion binds, as it does a large adsorbed molecule, far too high. The methods' agreement is therefore also counted without it."}, {"for": ["Ge, at the two atoms of one dimer (bare Ge and bare Ge)", "Si, at the two atoms of one dimer (bare Si and bare Si)", "Si₀.₂₅Ge₀.₇₅, at the two atoms of one dimer (bare Si and bare Si)", "Si₀.₇₅Ge₀.₂₅, at the two atoms of one dimer (bare Si and bare Si)"], "about": "Plane-wave PAW DFT on slabs in the DFT code, with no zero-point terms. A learned potential proposed the structures, r²SCAN+rVV10 converged them, and any other method is a single point on those. This sort of step missed our check against measurements. Against 3 measured activation energies of hydrides' and HCl's sticking on Si(001) and Ge(001), with zero-point terms added and the lowest of our mechanisms for each, r²SCAN+rVV10 was off by 0.33 eV on average (98% of their mean size), and too low in each. On the same structures the error was 0.26 eV (77%) in HSE06-D3(BJ), 0.21 eV (62%) in rev-vdW-DF2, 0.19 eV (57%) in RPBE. An apparent activation energy of sticking is only a rough measure of the saddle's energy from the gas. RPBE has no dispersion term, so can put a state that dispersion binds, as it does a large adsorbed molecule, far too high. The methods' agreement is therefore also counted without it. A value “on a cluster” is a hybrid's on the slab, corrected to the named method on a cluster that is cut from it, and so isn't independent of that hybrid's."}], "members": [{"member": "3C-SiC, at the two atoms of one dimer (bare Si and bare Si)", "note": "A path with no barrier was found. The rise from the adsorbed complex is unknown."}, {"member": "Ge, at the two atoms of one dimer (bare Ge and bare Ge)", "r²SCAN+rVV10": 0.31, "HSE06-D3(BJ)": 0.38, "rev-vdW-DF2": 0.46, "RPBE": 0.55, "ωB97M-V on a cluster": 0.5}, {"member": "Si, at the two atoms of one dimer (bare Si and bare Si)", "r²SCAN+rVV10": 0.05, "CCSD(T) on a cluster": 0.12, "HSE06-D3(BJ)": 0.01, "rev-vdW-DF2": 0.08, "RPBE": 0.19, "ωB97M-V on a cluster": 0.1}, {"member": "Si₀.₂₅Ge₀.₇₅, at the two atoms of one dimer (bare Si and bare Si)", "r²SCAN+rVV10": 0.11, "HSE06-D3(BJ)": 0.13, "rev-vdW-DF2": 0.15, "RPBE": 0.34, "ωB97M-V on a cluster": 0.17}, {"member": "Si₀.₅Ge₀.₅, at the two atoms of one dimer (bare Si and bare Si)", "r²SCAN+rVV10": 0.11, "HSE06-D3(BJ)": 0.1, "rev-vdW-DF2": 0.14, "RPBE": 0.25, "ωB97M-V": 0.12}, {"member": "Si₀.₇₅Ge₀.₂₅, at the two atoms of one dimer (bare Si and bare Si)", "r²SCAN+rVV10": 0.05, "HSE06-D3(BJ)": 0.02, "rev-vdW-DF2": 0.09, "RPBE": 0.2, "ωB97M-V on a cluster": 0.1}], "agreement": {"margin": 0.03, "all methods but RPBE and ωB97M-V on a cluster and CCSD(T) on a cluster": {"on_each_member's_sign": {"agree": 3, "disagree": 0, "too_close_to_tell": 2}, "on_each_pair's_order": {"agree": 8, "disagree": 0, "too_close_to_tell": 2}}, "all methods": {"on_each_member's_sign": {"agree": 3, "disagree": 0, "too_close_to_tell": 2}, "on_each_pair's_order": {"agree": 8, "disagree": 0, "too_close_to_tell": 2}}, "HSE06-D3(BJ) against r²SCAN+rVV10": {"on_each_member's_sign": {"agree": 3, "disagree": 0, "too_close_to_tell": 2}, "on_each_pair's_order": {"agree": 8, "disagree": 0, "too_close_to_tell": 2}, "mean_difference": 0.002, "mean_absolute_difference_as_percent_of_the_mean_size": 27.0, "mean_absolute_difference_in_changes_between_members_as_percent_of_their_mean_size": 46.6}, "rev-vdW-DF2 against r²SCAN+rVV10": {"on_each_member's_sign": {"agree": 5, "disagree": 0}, "on_each_pair's_order": {"agree": 8, "disagree": 0, "too_close_to_tell": 2}, "mean_difference": 0.058, "mean_absolute_difference_as_percent_of_the_mean_size": 46.0, "mean_absolute_difference_in_changes_between_members_as_percent_of_their_mean_size": 43.1}, "RPBE against r²SCAN+rVV10": {"on_each_member's_sign": {"agree": 5, "disagree": 0}, "on_each_pair's_order": {"agree": 8, "disagree": 0, "too_close_to_tell": 2}, "mean_difference": 0.18, "mean_absolute_difference_as_percent_of_the_mean_size": 142.9, "mean_absolute_difference_in_changes_between_members_as_percent_of_their_mean_size": 50.0}, "ωB97M-V on a cluster against r²SCAN+rVV10": {"on_each_member's_sign": {"agree": 4, "disagree": 0}, "on_each_pair's_order": {"agree": 5, "disagree": 0, "too_close_to_tell": 1}, "mean_difference": 0.0875, "mean_absolute_difference_as_percent_of_the_mean_size": 67.3, "mean_absolute_difference_in_changes_between_members_as_percent_of_their_mean_size": 51.2}}}, {"quantity": "the saddle's energy from the gas, in eV", "methods_and_checks": [{"for": ["3C-SiC, at the two atoms of one dimer (bare Si and bare Si)", "Si₀.₅Ge₀.₅, at the two atoms of one dimer (bare Si and bare Si)"], "about": "Plane-wave PAW DFT on slabs in the DFT code, with no zero-point terms. A learned potential proposed the structures, r²SCAN+rVV10 converged them, and any other method is a single point on those. This sort of step missed our check against measurements. Against 3 measured activation energies of hydrides' and HCl's sticking on Si(001) and Ge(001), with zero-point terms added and the lowest of our mechanisms for each, r²SCAN+rVV10 was off by 0.33 eV on average (98% of their mean size), and too low in each. On the same structures the error was 0.26 eV (77%) in HSE06-D3(BJ), 0.21 eV (62%) in rev-vdW-DF2, 0.19 eV (57%) in RPBE. An apparent activation energy of sticking is only a rough measure of the saddle's energy from the gas. RPBE has no dispersion term, so can put a state that dispersion binds, as it does a large adsorbed molecule, far too high. The methods' agreement is therefore also counted without it."}, {"for": ["Ge, at the two atoms of one dimer (bare Ge and bare Ge)", "Si, at the two atoms of one dimer (bare Si and bare Si)", "Si₀.₂₅Ge₀.₇₅, at the two atoms of one dimer (bare Si and bare Si)", "Si₀.₇₅Ge₀.₂₅, at the two atoms of one dimer (bare Si and bare Si)"], "about": "Plane-wave PAW DFT on slabs in the DFT code, with no zero-point terms. A learned potential proposed the structures, r²SCAN+rVV10 converged them, and any other method is a single point on those. This sort of step missed our check against measurements. Against 3 measured activation energies of hydrides' and HCl's sticking on Si(001) and Ge(001), with zero-point terms added and the lowest of our mechanisms for each, r²SCAN+rVV10 was off by 0.33 eV on average (98% of their mean size), and too low in each. On the same structures the error was 0.26 eV (77%) in HSE06-D3(BJ), 0.21 eV (62%) in rev-vdW-DF2, 0.19 eV (57%) in RPBE. An apparent activation energy of sticking is only a rough measure of the saddle's energy from the gas. RPBE has no dispersion term, so can put a state that dispersion binds, as it does a large adsorbed molecule, far too high. The methods' agreement is therefore also counted without it. A value “on a cluster” is a hybrid's on the slab, corrected to the named method on a cluster that is cut from it, and so isn't independent of that hybrid's."}], "members": [{"member": "3C-SiC, at the two atoms of one dimer (bare Si and bare Si)", "note": "A path with no barrier was found."}, {"member": "Ge, at the two atoms of one dimer (bare Ge and bare Ge)", "r²SCAN+rVV10": -0.1, "HSE06-D3(BJ)": -0.2, "rev-vdW-DF2": 0.06, "RPBE": 0.55, "ωB97M-V on a cluster": -0.06}, {"member": "Si, at the two atoms of one dimer (bare Si and bare Si)", "r²SCAN+rVV10": -0.34, "CCSD(T) on a cluster": -0.27, "HSE06-D3(BJ)": -0.52, "rev-vdW-DF2": -0.32, "RPBE": 0.19, "ωB97M-V on a cluster": -0.43}, {"member": "Si₀.₂₅Ge₀.₇₅, at the two atoms of one dimer (bare Si and bare Si)", "r²SCAN+rVV10": -0.3, "HSE06-D3(BJ)": -0.47, "rev-vdW-DF2": -0.25, "RPBE": 0.23, "ωB97M-V on a cluster": -0.4}, {"member": "Si₀.₅Ge₀.₅, at the two atoms of one dimer (bare Si and bare Si)", "r²SCAN+rVV10": -0.28, "HSE06-D3(BJ)": -0.46, "rev-vdW-DF2": -0.25, "RPBE": 0.25, "ωB97M-V": -0.39}, {"member": "Si₀.₇₅Ge₀.₂₅, at the two atoms of one dimer (bare Si and bare Si)", "r²SCAN+rVV10": -0.32, "HSE06-D3(BJ)": -0.5, "rev-vdW-DF2": -0.3, "RPBE": 0.2, "ωB97M-V on a cluster": -0.42}], "agreement": {"margin": 0.03, "all methods but RPBE and ωB97M-V on a cluster and CCSD(T) on a cluster": {"on_each_member's_sign": {"agree": 4, "disagree": 1}, "on_each_pair's_order": {"agree": 7, "disagree": 0, "too_close_to_tell": 3}}, "all methods": {"on_each_member's_sign": {"agree": 0, "disagree": 5}, "on_each_pair's_order": {"agree": 6, "disagree": 0, "too_close_to_tell": 4}}, "HSE06-D3(BJ) against r²SCAN+rVV10": {"on_each_member's_sign": {"agree": 5, "disagree": 0}, "on_each_pair's_order": {"agree": 7, "disagree": 0, "too_close_to_tell": 3}, "mean_difference": -0.162, "mean_absolute_difference_as_percent_of_the_mean_size": 60.4, "mean_absolute_difference_in_changes_between_members_as_percent_of_their_mean_size": 32.7}, "rev-vdW-DF2 against r²SCAN+rVV10": {"on_each_member's_sign": {"agree": 4, "disagree": 1}, "on_each_pair's_order": {"agree": 7, "disagree": 0, "too_close_to_tell": 3}, "mean_difference": 0.056, "mean_absolute_difference_as_percent_of_the_mean_size": 20.9, "mean_absolute_difference_in_changes_between_members_as_percent_of_their_mean_size": 59.6}, "RPBE against r²SCAN+rVV10": {"on_each_member's_sign": {"agree": 0, "disagree": 5}, "on_each_pair's_order": {"agree": 7, "disagree": 0, "too_close_to_tell": 3}, "mean_difference": 0.552, "mean_absolute_difference_as_percent_of_the_mean_size": 206.0, "mean_absolute_difference_in_changes_between_members_as_percent_of_their_mean_size": 50.0}, "ωB97M-V on a cluster against r²SCAN+rVV10": {"on_each_member's_sign": {"agree": 4, "disagree": 0}, "on_each_pair's_order": {"agree": 3, "disagree": 0, "too_close_to_tell": 3}, "mean_difference": -0.0625, "mean_absolute_difference_as_percent_of_the_mean_size": 31.1, "mean_absolute_difference_in_changes_between_members_as_percent_of_their_mean_size": 58.1}}}, {"quantity": "the adsorption energy, in eV", "methods_and_checks": [{"for": ["3C-SiC, at the two atoms of one dimer (bare Si and bare Si)", "Si₀.₅Ge₀.₅, at the two atoms of one dimer (bare Si and bare Si)"], "about": "Plane-wave PAW DFT on slabs in the DFT code, with no zero-point terms. A learned potential proposed the structures, r²SCAN+rVV10 converged them, and any other method is a single point on those. This sort of step missed our check against measurements. Against 3 measured activation energies of hydrides' and HCl's sticking on Si(001) and Ge(001), with zero-point terms added and the lowest of our mechanisms for each, r²SCAN+rVV10 was off by 0.33 eV on average (98% of their mean size), and too low in each. On the same structures the error was 0.26 eV (77%) in HSE06-D3(BJ), 0.21 eV (62%) in rev-vdW-DF2, 0.19 eV (57%) in RPBE. An apparent activation energy of sticking is only a rough measure of the saddle's energy from the gas. RPBE has no dispersion term, so can put a state that dispersion binds, as it does a large adsorbed molecule, far too high. The methods' agreement is therefore also counted without it."}, {"for": ["Ge, at the two atoms of one dimer (bare Ge and bare Ge)", "Si, at the two atoms of one dimer (bare Si and bare Si)", "Si₀.₂₅Ge₀.₇₅, at the two atoms of one dimer (bare Si and bare Si)", "Si₀.₇₅Ge₀.₂₅, at the two atoms of one dimer (bare Si and bare Si)"], "about": "Plane-wave PAW DFT on slabs in the DFT code, with no zero-point terms. A learned potential proposed the structures, r²SCAN+rVV10 converged them, and any other method is a single point on those. This sort of step missed our check against measurements. Against 3 measured activation energies of hydrides' and HCl's sticking on Si(001) and Ge(001), with zero-point terms added and the lowest of our mechanisms for each, r²SCAN+rVV10 was off by 0.33 eV on average (98% of their mean size), and too low in each. On the same structures the error was 0.26 eV (77%) in HSE06-D3(BJ), 0.21 eV (62%) in rev-vdW-DF2, 0.19 eV (57%) in RPBE. An apparent activation energy of sticking is only a rough measure of the saddle's energy from the gas. RPBE has no dispersion term, so can put a state that dispersion binds, as it does a large adsorbed molecule, far too high. The methods' agreement is therefore also counted without it. A value “on a cluster” is a hybrid's on the slab, corrected to the named method on a cluster that is cut from it, and so isn't independent of that hybrid's."}], "members": [{"member": "3C-SiC, at the two atoms of one dimer (bare Si and bare Si)", "r²SCAN+rVV10": -0.53, "HSE06-D3(BJ)": -0.77, "rev-vdW-DF2": -0.48, "RPBE": 0.26}, {"member": "Ge, at the two atoms of one dimer (bare Ge and bare Ge)", "r²SCAN+rVV10": -0.41, "HSE06-D3(BJ)": -0.58, "rev-vdW-DF2": -0.4, "RPBE": 0.22, "ωB97M-V on a cluster": -0.57}, {"member": "Si, at the two atoms of one dimer (bare Si and bare Si)", "r²SCAN+rVV10": -0.39, "CCSD(T) on a cluster": -0.4, "HSE06-D3(BJ)": -0.54, "rev-vdW-DF2": -0.4, "RPBE": 0.12, "ωB97M-V on a cluster": -0.53}, {"member": "Si₀.₂₅Ge₀.₇₅, at the two atoms of one dimer (bare Si and bare Si)", "r²SCAN+rVV10": -0.41, "HSE06-D3(BJ)": -0.6, "rev-vdW-DF2": -0.4, "RPBE": 0.34, "ωB97M-V on a cluster": -0.58}, {"member": "Si₀.₅Ge₀.₅, at the two atoms of one dimer (bare Si and bare Si)", "r²SCAN+rVV10": -0.39, "HSE06-D3(BJ)": -0.56, "rev-vdW-DF2": -0.39, "RPBE": 0.25, "ωB97M-V": -0.51}, {"member": "Si₀.₇₅Ge₀.₂₅, at the two atoms of one dimer (bare Si and bare Si)", "r²SCAN+rVV10": -0.37, "HSE06-D3(BJ)": -0.52, "rev-vdW-DF2": -0.38, "RPBE": 0.11, "ωB97M-V on a cluster": -0.52}], "agreement": {"margin": 0.03, "all methods but RPBE and ωB97M-V on a cluster and CCSD(T) on a cluster": {"on_each_member's_sign": {"agree": 6, "disagree": 0}, "on_each_pair's_order": {"agree": 5, "disagree": 0, "too_close_to_tell": 10}}, "all methods": {"on_each_member's_sign": {"agree": 0, "disagree": 6}, "on_each_pair's_order": {"agree": 1, "disagree": 9, "too_close_to_tell": 5}}, "HSE06-D3(BJ) against r²SCAN+rVV10": {"on_each_member's_sign": {"agree": 6, "disagree": 0}, "on_each_pair's_order": {"agree": 7, "disagree": 0, "too_close_to_tell": 8}, "mean_difference": -0.178, "mean_absolute_difference_as_percent_of_the_mean_size": 42.8, "mean_absolute_difference_in_changes_between_members_as_percent_of_their_mean_size": 64.8}, "rev-vdW-DF2 against r²SCAN+rVV10": {"on_each_member's_sign": {"agree": 6, "disagree": 0}, "on_each_pair's_order": {"agree": 5, "disagree": 0, "too_close_to_tell": 10}, "mean_difference": 0.00833, "mean_absolute_difference_as_percent_of_the_mean_size": 3.6, "mean_absolute_difference_in_changes_between_members_as_percent_of_their_mean_size": 42.0}, "RPBE against r²SCAN+rVV10": {"on_each_member's_sign": {"agree": 0, "disagree": 6}, "on_each_pair's_order": {"agree": 1, "disagree": 5, "too_close_to_tell": 9}, "mean_difference": 0.633, "mean_absolute_difference_as_percent_of_the_mean_size": 152.0, "mean_absolute_difference_in_changes_between_members_as_percent_of_their_mean_size": 259.1}, "ωB97M-V on a cluster against r²SCAN+rVV10": {"on_each_member's_sign": {"agree": 4, "disagree": 0}, "on_each_pair's_order": {"agree": 2, "disagree": 0, "too_close_to_tell": 4}, "mean_difference": -0.155, "mean_absolute_difference_as_percent_of_the_mean_size": 39.2, "mean_absolute_difference_in_changes_between_members_as_percent_of_their_mean_size": null}}}, {"quantity": "the reaction energy, in eV", "methods_and_checks": [{"for": ["3C-SiC, at the two atoms of one dimer (bare Si and bare Si)", "Si₀.₅Ge₀.₅, at the two atoms of one dimer (bare Si and bare Si)"], "about": "Plane-wave PAW DFT on slabs in the DFT code, with no zero-point terms. A learned potential proposed the structures, r²SCAN+rVV10 converged them, and any other method is a single point on those. This sort of step missed our check against measurements. Against 3 measured activation energies of hydrides' and HCl's sticking on Si(001) and Ge(001), with zero-point terms added and the lowest of our mechanisms for each, r²SCAN+rVV10 was off by 0.33 eV on average (98% of their mean size), and too low in each. On the same structures the error was 0.26 eV (77%) in HSE06-D3(BJ), 0.21 eV (62%) in rev-vdW-DF2, 0.19 eV (57%) in RPBE. An apparent activation energy of sticking is only a rough measure of the saddle's energy from the gas. RPBE has no dispersion term, so can put a state that dispersion binds, as it does a large adsorbed molecule, far too high. The methods' agreement is therefore also counted without it."}, {"for": ["Ge, at the two atoms of one dimer (bare Ge and bare Ge)", "Si, at the two atoms of one dimer (bare Si and bare Si)", "Si₀.₂₅Ge₀.₇₅, at the two atoms of one dimer (bare Si and bare Si)", "Si₀.₇₅Ge₀.₂₅, at the two atoms of one dimer (bare Si and bare Si)"], "about": "Plane-wave PAW DFT on slabs in the DFT code, with no zero-point terms. A learned potential proposed the structures, r²SCAN+rVV10 converged them, and any other method is a single point on those. This sort of step missed our check against measurements. Against 3 measured activation energies of hydrides' and HCl's sticking on Si(001) and Ge(001), with zero-point terms added and the lowest of our mechanisms for each, r²SCAN+rVV10 was off by 0.33 eV on average (98% of their mean size), and too low in each. On the same structures the error was 0.26 eV (77%) in HSE06-D3(BJ), 0.21 eV (62%) in rev-vdW-DF2, 0.19 eV (57%) in RPBE. An apparent activation energy of sticking is only a rough measure of the saddle's energy from the gas. RPBE has no dispersion term, so can put a state that dispersion binds, as it does a large adsorbed molecule, far too high. The methods' agreement is therefore also counted without it. A value “on a cluster” is a hybrid's on the slab, corrected to the named method on a cluster that is cut from it, and so isn't independent of that hybrid's."}], "members": [{"member": "3C-SiC, at the two atoms of one dimer (bare Si and bare Si)", "r²SCAN+rVV10": -2.97, "HSE06-D3(BJ)": -3.36, "rev-vdW-DF2": -2.69, "RPBE": -1.82}, {"member": "Ge, at the two atoms of one dimer (bare Ge and bare Ge)", "r²SCAN+rVV10": -1.6, "HSE06-D3(BJ)": -1.78, "rev-vdW-DF2": -1.28, "RPBE": -0.76, "ωB97M-V on a cluster": -1.69}, {"member": "Si, at the two atoms of one dimer (bare Si and bare Si)", "r²SCAN+rVV10": -2.42, "CCSD(T) on a cluster": -2.43, "HSE06-D3(BJ)": -2.59, "rev-vdW-DF2": -2.25, "RPBE": -1.67, "ωB97M-V on a cluster": -2.5}, {"member": "Si₀.₂₅Ge₀.₇₅, at the two atoms of one dimer (bare Si and bare Si)", "r²SCAN+rVV10": -2.37, "HSE06-D3(BJ)": -2.53, "rev-vdW-DF2": -2.13, "RPBE": -1.61, "ωB97M-V on a cluster": -2.46}, {"member": "Si₀.₅Ge₀.₅, at the two atoms of one dimer (bare Si and bare Si)", "note": "In RPBE another of its products lies lower.", "r²SCAN+rVV10": -2.41, "HSE06-D3(BJ)": -2.59, "rev-vdW-DF2": -2.19, "RPBE": -1.57, "ωB97M-V": -2.56}, {"member": "Si₀.₇₅Ge₀.₂₅, at the two atoms of one dimer (bare Si and bare Si)", "r²SCAN+rVV10": -2.39, "HSE06-D3(BJ)": -2.57, "rev-vdW-DF2": -2.21, "RPBE": -1.65, "ωB97M-V on a cluster": -2.49}], "agreement": {"margin": 0.03, "all methods but RPBE and ωB97M-V on a cluster and CCSD(T) on a cluster": {"on_each_member's_sign": {"agree": 6, "disagree": 0}, "on_each_pair's_order": {"agree": 11, "disagree": 0, "too_close_to_tell": 4}}, "all methods": {"on_each_member's_sign": {"agree": 6, "disagree": 0}, "on_each_pair's_order": {"agree": 10, "disagree": 1, "too_close_to_tell": 4}}, "HSE06-D3(BJ) against r²SCAN+rVV10": {"on_each_member's_sign": {"agree": 6, "disagree": 0}, "on_each_pair's_order": {"agree": 11, "disagree": 0, "too_close_to_tell": 4}, "mean_difference": -0.21, "mean_absolute_difference_as_percent_of_the_mean_size": 8.9, "mean_absolute_difference_in_changes_between_members_as_percent_of_their_mean_size": 16.8}, "rev-vdW-DF2 against r²SCAN+rVV10": {"on_each_member's_sign": {"agree": 6, "disagree": 0}, "on_each_pair's_order": {"agree": 11, "disagree": 0, "too_close_to_tell": 4}, "mean_difference": 0.235, "mean_absolute_difference_as_percent_of_the_mean_size": 10.0, "mean_absolute_difference_in_changes_between_members_as_percent_of_their_mean_size": 15.2}, "RPBE against r²SCAN+rVV10": {"on_each_member's_sign": {"agree": 6, "disagree": 0}, "on_each_pair's_order": {"agree": 10, "disagree": 1, "too_close_to_tell": 4}, "mean_difference": 0.847, "mean_absolute_difference_as_percent_of_the_mean_size": 35.9, "mean_absolute_difference_in_changes_between_members_as_percent_of_their_mean_size": 34.2}, "ωB97M-V on a cluster against r²SCAN+rVV10": {"on_each_member's_sign": {"agree": 4, "disagree": 0}, "on_each_pair's_order": {"agree": 4, "disagree": 0, "too_close_to_tell": 2}, "mean_difference": -0.09, "mean_absolute_difference_as_percent_of_the_mean_size": 4.1, "mean_absolute_difference_in_changes_between_members_as_percent_of_their_mean_size": 2.4}}}]}